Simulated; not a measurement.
{"formula": "C4H5O3F3", "space_group": "P-1", "property": "Bader charges", "method": {"name": "r²SCAN+rVV10, with Bader's analysis of the density", "program": "our DFT code", "known_error": "In our tests on over 100 crystals, our DFT code's and VASP's mean charges of an element differed by 0.01 e in the median, and by about 0.3 e at most, in perchlorates, where our DFT code's match a calculation with all the electrons."}, "notes": ["Sites are numbered by element in the order of the structure's list, and are given only where an element's atoms differ by 0.05 e or more.", "A Bader charge is not an oxidation state: in a salt it's usually smaller, and in an alloy it also counts how the atoms share the space.", "Our own script averages the atoms' charges, and gives any maximum of the density on a bond between two like atoms of a non-metal or metalloid to those atoms.", "The remaining notes are on the crystal's structure and ground state.", "In a crystal of molecules, the gap in r²SCAN+rVV10 was typically 35 to 45% narrower than by G₀W₀ in our tests."], "structure": {"cell": {"a": 5.794, "b": 5.874, "c": 9.326, "alpha": 95.69, "beta": 92.08, "gamma": 116.98}, "sites": [["C", "2i", 0.0562, 0.1794, 0.3593], ["C", "2i", 0.165, 0.7206, 0.8405], ["C", "2i", 0.2112, 0.8824, 0.714], ["C", "2i", 0.374, 0.1666, 0.7684], ["H", "2i", 0.2371, 0.6325, 0.5635], ["H", "2i", 0.278, 0.2291, 0.8497], ["H", "2i", 0.3544, 0.1265, 0.3317], ["H", "2i", 0.4004, 0.2769, 0.6777], ["H", "2i", 0.4375, 0.8014, 0.1845], ["O", "2i", 0.1428, 0.3172, 0.4747], ["O", "2i", 0.1755, 0.0727, 0.2844], ["O", "2i", 0.3482, 0.805, 0.6151], ["F", "2i", 0.0159, 0.4692, 0.7919], ["F", "2i", 0.0476, 0.7865, 0.9456], ["F", "2i", 0.3911, 0.745, 0.8997]], "relaxed_in": "r²SCAN+rVV10", "starting_structure": "a measured one from the Crystallography Open Database"}, "values": {"mean_charges_e": {"C": 1.04, "H": 0.3, "O": -1.21, "F": -0.68}, "charges_of_unlike_sites_e": {"C1": 1.73, "C2": 1.87, "C3": 0.58, "C4": -0.02, "H1": 0.65, "H2": 0.07, "H3": 0.66, "H4": 0.07, "H5": 0.06, "O1": -1.25, "O2": -1.21, "O3": -1.18}, "mean_basin_volumes_Å3": {"C": 5.7, "H": 4.4, "O": 16.4, "F": 14.7}}, "ground_state": {"method": "r²SCAN+rVV10", "program": "our DFT code", "energy_above_hull_meV_per_atom": 188, "magnetic_order": "none"}, "notes_on_the_results": {"notes": ["The remaining notes are on the crystal's structure and ground state.", "Its volume ends 6% smaller than in the measured structure from which it began. The calculation leaves out thermal and zero-point expansion."]}, "run_times": {"this_property": ["Our DFT code, r²SCAN+rVV10 single point with Bader charges (30 atoms, 144 k-points): 33 s on 16 vCPUs (Intel Xeon)."]}}